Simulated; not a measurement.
{"formula": "Sr2Al7Si", "space_group": "P-4m2", "property": "relaxed structure and formation energy", "method": {"name": "r²SCAN", "program": "dft", "known_error": "On alloys and other crystals with few anions or none in our tests, it missed measured formation enthalpies by 0.05 eV per atom and volumes by 1.5% on average. Its competing phases and elements may have used any of our builds. Put on one zero, their energies agreed within 0.13 meV per atom in nine of ten, but about one magnetic run in fifty ended in another state."}, "notes": ["A learned potential took the relaxation's first steps, and DFT finished it. No distortion of lower symmetry was looked for, except any that an order of spins or orbitals brings, so the crystal may be unstable against one.", "The hull is built from a list of measured and predicted phases of these elements, in the same method. Most of those were relaxed by a learned potential and then loosely by DFT, which in a few left the potential's cell as it was.", "The states at the Fermi level are averaged over about 0.1 eV.", "A label such as Al1 counts that element's sites, in the structure's order.", "The formation energy is relative to fcc Sr (ferromagnetic in r²SCAN, unlike the real metal; the moments lower that metal by about 8 meV per Sr atom), fcc Al and diamond Si.", "Our list of phases has no other structure of this formula, so none was compared."], "structure": {"cell": {"a": 4.498, "c": 10.876}, "sites": [["Sr", "2g", 0, 0.5, 0.2554], ["Al", "1a", 0, 0, 0], ["Al", "1b", 0.5, 0.5, 0], ["Al", "1c", 0.5, 0.5, 0.5], ["Al", "2g", 0, 0.5, 0.6243], ["Al", "2g", 0, 0.5, 0.8651], ["Si", "1d", 0, 0, 0.5]], "relaxed_in": "r²SCAN", "before_relaxation": {"source": "a calculated one from the Alexandria database", "space_group": "P-4m2", "cell": {"a": 4.478, "c": 11.024}, "sites": [["Sr", "2g", 0, 0.5, 0.2523], ["Al", "1a", 0, 0, 0], ["Al", "1b", 0.5, 0.5, 0], ["Al", "1c", 0.5, 0.5, 0.5], ["Al", "2g", 0, 0.5, 0.6274], ["Al", "2g", 0, 0.5, 0.8657], ["Si", "1d", 0, 0, 0.5]]}}, "values": {"formation_energy_eV_per_atom": -0.226, "energy_above_hull_meV_per_atom": 58, "cohesive_energy_eV_per_atom": 3.57, "band_gap_eV": 0.0, "states_at_fermi_level_per_eV_per_atom": 0.24, "unenhanced_sommerfeld_coefficient_mJ_per_K2_per_mol_of_atoms": 0.56, "density_g_per_cm3": 2.96, "volume_Å3_per_atom": 22.01, "magnetic_order": "none", "dimensions_of_bonding": 3, "is_polar": false, "nearest_neighbours_Å": {"Al–Al": 2.62, "Al–Si": 2.62, "Sr–Al": 3.44}, "neighbours": {"Sr": "14 Al (8 at 3.44, 2 at 3.48 and 4 at 3.57 Å) and 2 Si at 3.48 Å", "Al1 and Al2": "8 Al (4 at 2.69 and 4 at 3.18 Å) and 4 Sr at 3.57 Å [distorted cuboctahedron]", "Al3": "4 Al at 2.62 Å, 4 Si at 3.18 Å and 4 Sr at 3.48 Å", "Al4": "3 Al at 2.62 Å, 2 Si at 2.62 Å and 4 Sr at 3.44 Å", "Al5": "5 Al (1 at 2.62 and 4 at 2.69 Å) and 4 Sr at 3.44 Å", "Si": "8 Al (4 at 2.62 and 4 at 3.18 Å) and 4 Sr at 3.48 Å [distorted cuboctahedron]"}, "lowest_mixture_of_other_formulas": [{"formula": "SrAl4", "space_group": "I4/mmm", "share_of_atoms": 0.75, "formation_energy_eV_per_atom": -0.26, "structure_is_from": "the Materials Project"}, {"formula": "SrAl2Si2", "space_group": "P-3m1", "share_of_atoms": 0.25, "formation_energy_eV_per_atom": -0.357, "structure_is_from": "the Materials Project"}], "energy_above_that_mixture_meV_per_atom": 58}, "notes_on_the_results": {"notes": ["The relaxed crystal is itself among the listed phases, one from Alexandria.", "No moments survive from a start with parallel spins."]}, "run_times": {"relaxation_and_ground_state": ["The learned potential PET-MAD, first guess at the structure, which DFT may not use (10 atoms): 9 s on 4 vCPUs (AMD EPYC).", "r²SCAN single point, 4 runs (10 atoms): from 8 s (144 k-points, light settings) to 17 s (144 k-points, spin-polarised, light settings) on 4 vCPUs (AMD EPYC), summing to 54 s.", "r²SCAN relaxation (10 atoms, 192 k-points, 6 steps): 8 s on 16 vCPUs (AMD EPYC).", "r²SCAN single point with band energies (10 atoms, 196 k-points, bands at 121 k-points): 6 s on 16 vCPUs (AMD EPYC).", "Together these used 7.9 vCPU-minutes."]}}